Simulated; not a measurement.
{"material": "amorphous SiO₂/largely crystalline HfO₂ with an oxide layer of 75% Ta and 25% P", "family": "dipole layers between amorphous silica and largely crystalline hafnia", "design": {"dopant": "Ta", "codopant": "P", "share": 25}, "added_cations_1e14_per_cm2": {"P": 1.81, "Ta": 5.44}, "method": "Learned potentials made this structure. NEP89 quenched the two films, and PET-MAD relaxed them, and then, with every mass set to 25 u, melted the middle of the stack at 5000 K, held it at 3200 K for 4.5 ps, cooled it to 1400 K in 9 ps and then to 100 K, and relaxed it. r²SCAN at 500 eV (PAW, Γ point, dipole correction) then relaxed it for up to 12 steps, towards 0.12 eV/Å. Atoms tagged 0 stayed where the potentials put them, and those tagged 2 moved as one body. The undoped stacks' and crystalline oxides' values were calculated beforehand in the DFT code, with the same PAW files. A threshold shift is the vacuum step of a blank, which is the same stack with a layer of HfO₂, less this stack's. In trials with P alone, no chain of bonds joined the silica to the hafnia in 3 of 16 cells. The shift of such a cell is that of two separate faces with the oxide between them, and not of a bonded gate stack.", "check_against_measurements": "This method missed its check: for six elements, differences between mean shifts were 0.32 V off, where 0.25 was allowed and predicting no change gives 0.44. That supports a large change's direction, and not its size. The other quantities are unchecked.", "limits": "There is no silicon channel, gate metal or fixed charge, and the layer was put at the interface by hand. The potentials have no explicit long-range electrostatics. PET-MAD's energies favour large dipoles more than r²SCAN's do, so it probably exaggerates differences between layers. The slab's free faces can set its gap. The melt's height is fixed by an assumed volume for each oxide, which the added thickness mostly repeats.", "note": "This is one small glass. Its step scatters from glass to glass by 0.6 to 1.2 V, depending on the layer, so only the mean of many is a prediction. A state's shares are as the DFT code divides it among the atoms, and another division would give other shares.", "zero_of_the_shifts": "The blank only adds HfO₂ to HfO₂, which should shift nothing, yet its vacuum step lies 0.26 ± 0.05 V from that of the stack with no layer, for an unknown cause. So the zero of these shifts is unsure by about that much, and those from the blank were mostly more negative than the measured ones. This layer's mean shift is negative from the blank and positive from the stack with no layer, so the calculation doesn't show which way it moves a threshold.", "threshold_shift_of_all_cells_V": {"mean": -0.209, "standard_error": 0.077, "cells": 125, "mean_from_the_stack_with_no_layer": 0.042}, "r2SCAN": {"vacuum_step_hafnia_less_silica_eV": 0.06, "slab_gap_eV": 3.448, "highest_filled_state_shares": {"Si": 0.0, "O": 0.95, "Hf": 0.05, "Ta": 0.0, "P": 0.0}, "lowest_empty_state_shares": {"Si": 0.01, "O": 0.35, "Hf": 0.02, "Ta": 0.61, "P": 0.0}, "threshold_shift_V": -1.479, "largest_force_left_eV_per_angstrom": 0.091, "dopants": {"P": {"effective_coordination_number": 3.97, "oxygen_bond_angstrom": 1.53, "share_of_its_oxygens_on_Si": 0.38, "share_of_its_oxygens_on_Hf": 0.38}, "Ta": {"effective_coordination_number": 4.78, "oxygen_bond_angstrom": 1.916, "share_of_its_oxygens_on_Si": 0.29, "share_of_its_oxygens_on_Hf": 0.57}}, "Si_O_Si_bridges": 42, "oxygens_on_one_Si": 12, "O_O_bonds": 0}, "structure_from_the_learned_potentials": {"cell_angstrom": [10.5, 10.5, 30.0], "elements": "Si O O Si Si Si Si O O Si Si O Si O O O O O O Si O O Si O O O O Si O Si O Si O O O O O O Si O O O Si O Si O Si Si O Si O Si Si O O Si O O O O O O O Si O Si O O O O O O O O O Hf Hf Hf O O O Hf O Hf O Hf O Hf Hf Hf O O O Hf O O Hf Hf O O Hf Hf O O O Hf O O Hf O O Hf O O O O O Hf Hf O O Hf O O Hf O O Hf Hf O O O O O O O O O O O Hf O O O Ta O O Ta O O O Ta O O O O O O P Ta O Ta O O O O Ta O P O O O", "tags": "0001100000110101011101100110010111110111010011111000110111100100101010101212122222122221221121121121212111221112112121221122122221112112112111221111111111111111111111111111", "positions_angstrom": [[0.76, 0.581, 5.964], [4.452, 4.374, 8.13], [8.65, 3.185, 6.853], [3.804, 5.399, 11.102], [0.105, 6.404, 11.704], [4.683, 7.5, 6.663], [5.706, 1.906, 6.056], [0.191, 9.733, 6.67], [2.17, 0.05, 5.311], [8.631, 1.666, 6.264], [6.077, 6.946, 10.511], [4.912, 8.066, 10.327], [9.533, 9.768, 7.813], [0.861, 4.338, 14.698], [4.379, 6.017, 6.05], [0.606, 6.53, 13.233], [1.183, 1.844, 6.889], [0.688, 1.522, 14.166], [0.697, 4.978, 11.075], [8.193, 2.146, 12.294], [5.341, 3.475, 5.792], [5.702, 10.418, 9.63], [9.661, 4.495, 10.656], [3.704, 10.429, 7.566], [3.813, 7.754, 8.019], [4.928, 10.368, 12.18], [0.338, 7.822, 10.98], [9.352, 4.511, 7.457], [2.787, 3.875, 6.153], [1.043, 5.926, 14.682], [4.206, 8.718, 5.673], [6.943, 1.977, 14.95], [10.334, 9.81, 9.277], [4.083, 3.576, 14.729], [7.628, 2.79, 13.689], [6.935, 1.554, 11.411], [7.197, 1.58, 5.514], [6.717, 7.19, 12.0], [3.566, 3.358, 9.183], [5.375, 5.528, 10.673], [8.646, 0.603, 7.506], [3.49, 3.897, 10.693], [1.56, 3.396, 7.1], [2.054, 3.38, 8.646], [3.453, 7.868, 9.596], [3.668, 5.648, 12.679], [0.826, 9.293, 10.484], [5.214, 10.135, 13.774], [2.364, 9.037, 9.913], [7.62, 7.162, 7.812], [9.89, 1.242, 5.271], [4.726, 0.668, 8.596], [6.168, 0.159, 11.158], [2.592, 6.328, 15.122], [8.622, 8.436, 7.809], [0.091, 0.314, 13.168], [7.163, 6.924, 9.343], [3.927, 1.794, 9.442], [2.289, 2.778, 16.441], [9.582, 4.357, 9.053], [0.354, 4.46, 6.821], [0.841, 10.337, 11.759], [4.675, 0.869, 5.336], [4.265, 4.461, 6.505], [9.155, 0.9, 12.665], [3.661, 10.243, 5.941], [2.924, 6.467, 10.232], [8.454, 5.859, 7.228], [9.063, 5.885, 11.349], [5.608, 1.663, 7.673], [9.006, 3.211, 11.388], [6.298, 7.531, 6.925], [10.061, 5.181, 21.073], [6.544, 1.575, 24.727], [4.875, 8.576, 20.984], [5.106, 1.574, 23.201], [6.093, 8.55, 19.252], [10.361, 5.069, 23.197], [6.218, 10.323, 22.914], [8.988, 5.068, 24.665], [3.692, 6.829, 22.722], [10.356, 1.573, 23.198], [8.057, 1.117, 15.716], [5.103, 8.575, 23.207], [3.69, 10.327, 22.719], [7.691, 10.322, 24.299], [8.95, 3.314, 22.714], [3.549, 6.713, 20.63], [7.694, 6.821, 24.299], [7.694, 3.318, 24.297], [4.134, 1.046, 16.725], [10.099, 7.16, 19.257], [3.732, 8.579, 24.679], [8.688, 0.496, 17.487], [0.218, 3.296, 19.401], [8.944, 6.824, 22.715], [3.542, 10.401, 20.548], [8.528, 10.348, 20.672], [1.292, 8.574, 24.726], [4.487, 6.96, 18.845], [2.441, 6.824, 24.304], [8.79, 3.297, 20.568], [6.227, 3.322, 22.906], [4.506, 9.915, 18.771], [7.545, 4.821, 20.628], [3.886, 3.335, 20.534], [0.977, 3.321, 22.906], [6.549, 5.07, 24.727], [0.773, 1.422, 19.327], [2.488, 1.772, 20.287], [8.278, 2.667, 18.276], [2.443, 3.321, 24.3], [4.324, 3.297, 18.512], [2.3, 8.612, 21.016], [0.97, 6.823, 22.913], [2.435, 4.883, 20.358], [0.968, 10.324, 22.913], [3.0, 6.539, 17.395], [2.439, 10.325, 24.303], [8.984, 8.573, 24.67], [5.632, 8.445, 16.934], [0.706, 5.28, 19.277], [3.734, 1.574, 24.675], [3.699, 3.32, 22.718], [6.493, 6.473, 16.71], [6.219, 6.824, 22.916], [1.297, 5.071, 24.726], [10.355, 8.574, 23.199], [5.11, 5.071, 23.202], [7.563, 8.457, 20.718], [1.995, 7.074, 19.184], [10.166, 8.834, 21.158], [8.94, 10.324, 22.712], [4.808, 5.111, 21.103], [1.916, 10.154, 19.099], [6.544, 8.573, 24.729], [10.209, 1.393, 21.049], [7.334, 10.18, 18.753], [1.291, 1.577, 24.728], [7.715, 1.635, 20.746], [8.452, 6.557, 20.415], [7.339, 4.677, 16.97], [3.738, 5.072, 24.671], [8.984, 1.568, 24.672], [0.63, 2.66, 15.708], [5.844, 6.14, 14.665], [7.325, 9.503, 11.514], [4.275, 2.913, 16.693], [9.349, 9.331, 16.614], [9.194, 4.979, 18.498], [1.616, 5.191, 17.495], [9.474, 8.225, 15.177], [4.5, 5.354, 16.622], [0.0, 9.549, 14.15], [7.965, 7.261, 15.678], [2.71, 8.515, 16.916], [6.082, 2.756, 16.072], [4.131, 9.633, 14.818], [8.581, 3.989, 17.512], [0.86, 8.64, 19.736], [4.805, 1.514, 21.071], [4.207, 5.379, 14.496], [8.648, 8.15, 13.236], [6.379, 8.941, 13.772], [0.094, 1.463, 17.193], [7.198, 6.963, 18.625], [4.163, 9.627, 16.829], [9.516, 3.69, 16.324], [7.308, 8.436, 12.655], [0.191, 6.886, 15.684], [9.914, 10.258, 19.107], [5.887, 0.988, 14.242]]}, "structure_after_r2SCAN": {"cell_angstrom": [10.5, 10.5, 30.0], "elements": "Si O O Si Si Si Si O O Si Si O Si O O O O O O Si O O Si O O O O Si O Si O Si O O O O O O Si O O O Si O Si O Si Si O Si O Si Si O O Si O O O O O O O Si O Si O O O O O O O O O Hf Hf Hf O O O Hf O Hf O Hf O Hf Hf Hf O O O Hf O O Hf Hf O O Hf Hf O O O Hf O O Hf O O Hf O O O O O Hf Hf O O Hf O O Hf O O Hf Hf O O O O O O O O O O O Hf O O O Ta O O Ta O O O Ta O O O O O O P Ta O Ta O O O O Ta O P O O O", "tags": "0001100000110101011101100110010111110111010011111000110111100100101010101212122222122221221121121121212111221112112121221122122221112112112111221111111111111111111111111111", "positions_angstrom": [[0.76, 0.581, 5.964], [4.452, 4.374, 8.13], [8.65, 3.185, 6.853], [3.796, 5.411, 11.058], [0.145, 6.45, 11.633], [4.683, 7.5, 6.663], [5.706, 1.906, 6.056], [0.191, 9.733, 6.67], [2.17, 0.05, 5.311], [8.631, 1.666, 6.264], [6.079, 6.932, 10.498], [4.914, 8.056, 10.332], [9.533, 9.768, 7.813], [0.999, 4.418, 14.498], [4.379, 6.017, 6.05], [0.68, 6.652, 13.137], [1.183, 1.844, 6.889], [0.761, 1.594, 13.972], [0.747, 5.018, 11.023], [8.245, 2.132, 12.186], [5.341, 3.475, 5.792], [5.739, 10.382, 9.549], [9.715, 4.512, 10.644], [3.704, 10.429, 7.566], [3.813, 7.754, 8.019], [4.962, 10.408, 12.057], [0.341, 7.849, 10.868], [9.352, 4.511, 7.457], [2.787, 3.875, 6.153], [1.147, 6.006, 14.564], [4.206, 8.718, 5.673], [7.018, 1.961, 14.802], [10.345, 9.848, 9.244], [4.278, 3.614, 14.545], [7.646, 2.805, 13.539], [7.014, 1.548, 11.26], [7.197, 1.58, 5.514], [6.775, 7.172, 11.951], [3.568, 3.354, 9.184], [5.37, 5.516, 10.625], [8.646, 0.603, 7.506], [3.484, 3.898, 10.686], [1.56, 3.396, 7.1], [2.054, 3.38, 8.646], [3.462, 7.874, 9.588], [3.649, 5.725, 12.606], [0.856, 9.322, 10.424], [5.218, 10.159, 13.65], [2.393, 9.061, 9.87], [7.62, 7.162, 7.812], [9.89, 1.242, 5.271], [4.726, 0.668, 8.596], [6.223, 0.158, 11.066], [2.686, 6.421, 14.998], [8.622, 8.436, 7.809], [0.148, 0.353, 13.058], [7.166, 6.911, 9.33], [3.936, 1.789, 9.45], [2.414, 2.872, 16.226], [9.582, 4.357, 9.053], [0.354, 4.46, 6.821], [0.903, 10.386, 11.66], [4.675, 0.869, 5.336], [4.265, 4.461, 6.505], [9.183, 0.873, 12.565], [3.661, 10.243, 5.941], [2.919, 6.464, 10.169], [8.454, 5.859, 7.228], [9.106, 5.896, 11.327], [5.608, 1.663, 7.673], [9.104, 3.2, 11.338], [6.298, 7.531, 6.925], [10.112, 5.29, 20.852], [6.594, 1.671, 24.509], [4.926, 8.668, 20.771], [5.156, 1.67, 22.983], [6.156, 8.646, 19.056], [10.411, 5.165, 22.979], [6.268, 10.419, 22.696], [9.038, 5.164, 24.447], [3.742, 6.925, 22.504], [10.406, 1.669, 22.98], [8.171, 1.078, 15.476], [5.153, 8.671, 22.989], [3.74, 10.423, 22.5], [7.741, 10.418, 24.081], [9.0, 3.41, 22.496], [3.612, 6.796, 20.422], [7.744, 6.918, 24.081], [7.744, 3.415, 24.079], [4.205, 1.095, 16.531], [10.151, 7.261, 19.05], [3.782, 8.675, 24.461], [8.774, 0.584, 17.299], [0.262, 3.397, 19.217], [8.994, 6.92, 22.496], [3.603, 10.511, 20.348], [8.585, 10.459, 20.467], [1.342, 8.67, 24.508], [4.553, 7.045, 18.64], [2.491, 6.92, 24.085], [8.842, 3.398, 20.356], [6.277, 3.418, 22.688], [4.569, 9.993, 18.575], [7.622, 4.936, 20.376], [3.957, 3.432, 20.33], [1.027, 3.417, 22.688], [6.599, 5.166, 24.509], [0.839, 1.538, 19.136], [2.55, 1.886, 20.082], [8.375, 2.75, 18.016], [2.493, 3.417, 24.082], [4.424, 3.349, 18.32], [2.348, 8.698, 20.812], [1.02, 6.919, 22.695], [2.506, 4.962, 20.126], [1.018, 10.421, 22.694], [3.056, 6.607, 17.215], [2.489, 10.421, 24.085], [9.034, 8.67, 24.451], [5.649, 8.505, 16.703], [0.756, 5.375, 19.07], [3.784, 1.67, 24.457], [3.749, 3.416, 22.5], [6.561, 6.547, 16.56], [6.269, 6.92, 22.697], [1.347, 5.167, 24.508], [10.405, 8.67, 22.981], [5.16, 5.167, 22.984], [7.611, 8.574, 20.513], [2.047, 7.15, 18.986], [10.212, 8.921, 20.935], [8.99, 10.42, 22.494], [4.87, 5.213, 20.88], [1.983, 10.264, 18.914], [6.594, 8.669, 24.511], [10.256, 1.488, 20.843], [7.4, 10.257, 18.508], [1.342, 1.673, 24.51], [7.765, 1.735, 20.487], [8.529, 6.68, 20.244], [7.441, 4.758, 16.701], [3.788, 5.168, 24.453], [9.034, 1.664, 24.454], [0.743, 2.74, 15.512], [5.946, 6.197, 14.484], [7.349, 9.481, 11.409], [4.393, 2.95, 16.511], [9.512, 9.401, 16.495], [9.301, 5.076, 18.208], [1.698, 5.238, 17.3], [9.58, 8.279, 15.075], [4.585, 5.416, 16.459], [0.108, 9.585, 14.031], [8.021, 7.4, 15.558], [2.713, 8.585, 16.769], [6.222, 2.746, 15.958], [4.089, 9.67, 14.639], [8.679, 4.071, 17.252], [0.929, 8.737, 19.535], [4.863, 1.596, 20.851], [4.315, 5.429, 14.387], [8.7, 8.222, 13.14], [6.379, 8.956, 13.662], [0.206, 1.572, 16.994], [7.249, 7.048, 18.433], [4.18, 9.677, 16.656], [9.599, 3.749, 16.054], [7.34, 8.446, 12.582], [0.255, 6.898, 15.592], [9.982, 10.384, 18.904], [5.934, 0.984, 14.126]]}, "run_times": ["melt and quench of 2 cells with the learned potential PET-MAD, 64 runs (172 atoms): 3,131 to 8,071 s each on 4 vCPUs (AMD EPYC).", "r²SCAN relaxation, 128 runs (172 atoms): 114 to 1,486 s each on 16 vCPUs (AMD EPYC, Intel Xeon).", "HSE06 single point, 4 runs (172 atoms): 612 to 1,026 s each on 16 vCPUs (AMD EPYC, Intel Xeon)."]}